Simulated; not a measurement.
{"formula": "RuSbTe", "space_group": "P2_1", "property": "Bader charges", "method": {"name": "r²SCAN, with Bader's analysis of the density", "program": "our DFT code", "known_error": "In our tests on over 100 crystals, our DFT code's and VASP's mean charges of an element differed by 0.01 e in the median, and by about 0.3 e at most, in perchlorates, where our DFT code's match a calculation with all the electrons."}, "notes": ["Sites are numbered by element in the order of the structure's list, and are given only where an element's atoms differ by 0.05 e or more.", "A Bader charge is not an oxidation state: in a salt it's usually smaller, and in an alloy it also counts how the atoms share the space.", "Our own script averages the atoms' charges, and gives any maximum of the density on a bond between two like atoms of a non-metal or metalloid to those atoms.", "The values leave out spin–orbit coupling."], "caution": "The crystal's structure or ground state is in some doubt; see the notes after the results.", "values": {"mean_charges_e": {"Ru": -0.26, "Sb": 0.32, "Te": -0.06}, "charges_of_unlike_sites_e": {"Sb1": 0.36, "Sb2": 0.28, "Te1": -0.04, "Te2": -0.09}, "mean_basin_volumes_Å3": {"Ru": 18.0, "Sb": 23.5, "Te": 25.6}}, "structure": {"cell": {"a": 6.656, "b": 6.569, "c": 6.74, "beta": 114.35}, "sites": [["Ru", "2a", 0.223, 0, 0.4596], ["Ru", "2a", 0.2279, 0.5, 0.9573], ["Sb", "2a", 0.1496, 0.8532, 0.0784], ["Sb", "2a", 0.3554, 0.3592, 0.3706], ["Te", "2a", 0.1552, 0.6339, 0.5729], ["Te", "2a", 0.352, 0.1285, 0.8739]], "relaxed_in": "r²SCAN", "starting_structure": "a calculated one from the Alexandria database"}, "ground_state": {"method": "r²SCAN", "program": "our DFT code", "energy_above_hull_meV_per_atom": 11, "magnetic_order": "none"}, "notes_on_the_results": {"notes": ["The remaining notes are on the crystal's structure and ground state.", "The crystal lies 11 meV per atom above another structure of this formula, one from our own calculations in space group P2_1/c.", "Without spin–orbit coupling, a narrow gap in r²SCAN of a compound of Sb, Te, Hg or Tl can be too wide as well as too narrow."]}, "run_times": {"this_property": ["Our DFT code, r²SCAN single point with Bader charges (12 atoms, 150 k-points): 58 s on 4 vCPUs (AMD EPYC)."]}}